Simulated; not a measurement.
{"formula": "InGaHfCl6", "space_group": "P312", "property": "refractive index and optical absorption", "method": {"name": "r²SCAN+rVV10 by independent particles, moved to HSE06's gap, without excitons, local fields, phonons or spin–orbit coupling", "program": "dft", "known_error": "In our tests on 54 crystals with direct gaps over 1.2 eV, it missed the refractive index measured below the gap by 3% on average, while Abbe numbers were about a quarter too high, and absorption near the edge was often only half the measured."}, "notes": ["The onsets share the error of HSE06's gap. In our tests on 31 oxides and halides of Zn, Cd, Ga, In, Ge, Sn or Sb, HSE06's gap was nearly always narrower than the measured one, by 0.55 eV on average.", "Coordinates of k are in the reciprocal axes of the conventional cell.", "The remaining notes are on the crystal's structure and ground state.", "The gap of a halide in r²SCAN+rVV10 is typically 25 to 35% too narrow, by our tests."], "caution": "Some of these results are doubtful; see the notes after them.", "values": {"refractive_index_at_long_wavelengths": 1.98, "electronic_permittivity": 3.91, "refractive_index_at_589_nm": 2.07, "refractive_index_at_589_nm_by_polarisation": {"across c": 2.11, "along c": 1.99}, "birefringence_at_long_wavelengths": 0.089, "birefringence_at_589_nm": 0.116, "abbe_number": 14, "onset_of_direct_absorption_at_1_per_μm_eV": 3.75, "onset_above_band_gap_eV": 0.16, "onset_of_direct_absorption_at_10_per_μm_eV": 3.84, "direct_absorption_at_589_nm_per_μm": 0, "efficiency_of_an_ideal_solar_cell_0.5_μm_thick_by_direct_absorption_percent": 0.4}, "structure": {"cell": {"a": 7.192, "c": 6.121}, "sites": [["In", "1a", 0, 0, 0], ["Ga", "1d", "1/3", "2/3", 0.5], ["Hf", "1f", "2/3", "1/3", 0.5], ["Cl", "6l", 0.3927, 0.0488, 0.7309]], "relaxed_in": "r²SCAN+rVV10", "starting_structure": "a calculated one from the Alexandria database"}, "ground_state": {"method": "r²SCAN+rVV10", "program": "dft", "energy_above_hull_meV_per_atom": 71, "magnetic_order": "none"}, "notes_on_the_results": {"notes": ["Every transition is moved up by 0.65 eV, which makes the least direct gap 3.75 eV, as in HSE06. The band gap in HSE06 is 3.59 eV, and without phonons nothing is absorbed between the two.", "The transition across r²SCAN+rVV10's least direct gap, at a point near k = (0, 0, 0.29), is allowed: its Kane energy 2|p|²/m is 1.09 eV, as a mean over polarisations (1.6 across c and 0.00 along c).", "The polarisations' onsets lie close together: their spread, from where one reaches 1 per μm to where all do, is 0.06 eV.", "Up to 11 eV, the mean ε₂, smoothed by 0.1 eV, has peaks of 5.7 at 4.2 eV, 5.4 at 6.1 eV, 4.0 at 7.3 eV and 3.7 at 8.3 eV.", "Spin–orbit coupling, which is left out, narrows the least direct gap by 0.06 eV, and may move the onsets by as much."]}, "run_times": {"this_property": ["HSE06 single point with band energies (9 atoms, 4×4×4 k-mesh, bands at 3 k-points): 52 s on 16 vCPUs (Intel Xeon).", "r²SCAN+rVV10 single point with independent-particle optics (9 atoms, 80 k-points, 101 bands, k·p interpolation between the k-points): 25 s on 4 vCPUs (AMD EPYC).", "r²SCAN+rVV10 single point with independent-particle optics (9 atoms, 80 k-points, 1 k-point for the optics, 26 empty bands): 18 s on 4 vCPUs (AMD EPYC).", "Together these used 17 vCPU-minutes."]}}